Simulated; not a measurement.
{"formula": "YBi(PO4)2", "space_group": "I-4m2", "property": "point defect", "of": {"defect": "Y on Bi's site"}, "method": {"name": "DD-RSH-CAM supercell at one k-point, with the atoms held where r²SCAN left them after a search in PBEsol, and corrected for its size", "program": "VASP 6.6.1, with our DFT code for the band gap and the permittivities, and pydefect 0.10.1 for the correction"}, "notes": ["Charges from +2 to −2 were calculated, in a supercell of 72 atoms whose images lie 9.9 Å apart. There, at one mean-value k-point, away from Γ, VASP relaxed 16 defect structures with PBEsol, and then, with r²SCAN, the best at each charge that the defect held. A relaxation stops, often at its first step in the second functional, once it is predicted to gain under 4 meV more in the first or 8 meV in the second, and that gain is counted. One that runs out of steps may have up to 50 meV left. The size correction (after Kumagai and Oba) uses a static permittivity of 13.4 to 16.6 by axis.", "An electron that might trap itself beside it wasn't sought. This Y has its usual valence at a charge of 0, so at −2 the last electrons may be trapped on the host's atoms beside it. Only the nearest neighbours are listed, so longer bonds may be left out.", "In our tests on nine oxides of Zn, Cd or main-group metals, DD-RSH-CAM's gap was always wider than the measured one, by 0.7 eV on average. So this gap may be too wide, and levels may lie nearer one edge or both than is given.", "The remaining notes are on the crystal's structure and ground state.", "With spin–orbit coupling a gap in r²SCAN is usually too narrow, so it needn't be nearer the real one than the gap without."], "caution": "Some of these results are doubtful; see the notes after them.", "structure": {"cell": {"a": 7.015, "c": 6.11}, "sites": [["Y", "2a", 0, 0, 0], ["Bi", "2c", 0, 0.5, 0.25], ["P", "2b", 0, 0, 0.5], ["P", "2d", 0, 0.5, 0.75], ["O", "8i", 0.1696, 0, 0.6606], ["O", "8i", 0.3247, 0, 0.0966]], "relaxed_in": "r²SCAN", "starting_structure": "a calculated one, made by putting other elements into a structure from the Materials Project or the Crystallography Open Database and relaxing it with the learned potential PET-OMat"}, "values": {"host_band_gap_eV": 7.66, "stable_charges": null, "transition_levels": [{"charges": "+1/0", "above_valence_band_eV": null, "below_conduction_band_eV": null}, {"charges": "0/-2", "above_valence_band_eV": null, "below_conduction_band_eV": null}]}, "ground_state": {"method": "r²SCAN", "program": "our DFT code", "energy_above_hull_meV_per_atom": 22, "magnetic_order": "none"}, "notes_on_the_results": {"notes": ["VASP then ran DD-RSH-CAM on three of the defect's structures and on the perfect cell, with the atoms held. Those are the states that were stable in r²SCAN or might become so, and the hybrid hasn't tested any other charge. The valence-band top is the perfect cell's highest level, moved by r²SCAN's step from its k-point to the true top, and the gap of 7.7 eV is DD-RSH-CAM's by our DFT code. These values leave out spin–orbit coupling, which narrows the ground state's gap by 1.26 eV. DD-RSH-CAM's share of exact exchange falls from 100% at short range to 28% at long range, which is the inverse of the crystal's electronic permittivity, and is half way between at 0.3 Å.", "The study in r²SCAN has these doubts. At a charge of −2, but for the move of the conduction-band bottom to HSE06's, electrons are bound hardly more deeply than in the perfect crystal, if at all, and may lie on the host. So that charge isn't counted. A hole traps itself beside it by 0.32 eV, and in the perfect crystal by 0.34 eV, so the defect hardly binds it, and the energy and levels at a charge of +1 aren't counted. Whether a charge more negative than 0 is stable isn't known, since that turns on an energy that this method can't give. The hybrid ran only on its structures, so a level beside a charge of +1 and −2 isn't settled here either.", "As the Fermi level rises through the gap, the defect's charge seems to go from +1 to 0, then −2. (+1/0) isn't settled, and came out 0.46 eV above the valence-band top and 7.19 eV below the conduction-band bottom. (0/−2) isn't settled: at a charge of −1, its hole might trap itself in so polar a crystal, and no distortion that would trap it was calculated. Whatever that state's energy, the charges 0 and −2 cross 6.41 eV above the valence-band top and 1.25 eV below the conduction-band bottom. The charge of 0 may not be stable at all, since the state at a charge of −1 may lie lower.", "Counting from the valence-band top, the study from r²SCAN's energies, in HSE06's gap of 6.2 eV, has (+1/0) at 0.32 eV; (0/−2) unsettled at 5.61 eV. That puts (+1/0) 5.92 eV below HSE06's conduction-band bottom. That study's energy at a charge of +1 isn't plain r²SCAN's, whose self-interaction tends to spread a carrier. The trapped hole's energy is taken from its orbital, as calculated in the same structure without that carrier. Not all of that study's levels are settled.", "At a charge of 0, it has 8 O at 2.33 to 2.40 Å, where Bi had 8 O at 2.38 to 2.45 Å. At a charge of +1, with one unpaired electron and 73% of the atoms' spin on one O, it has 8 O at 2.29 to 2.54 Å, where Bi had 8 O at 2.38 to 2.45 Å. At a charge of −2, it has 8 O at 2.27 to 2.44 Å, where Bi had 8 O at 2.38 to 2.45 Å, and one Bi atom has moved 0.8 Å towards the defect's site.", "At a charge of +1, DD-RSH-CAM leaves a force of 2.3 eV/Å, net of any in the perfect cell, on an atom, so that state might gain up to some tenths of an eV by relaxing. With self-interaction taken out, the study in r²SCAN traps a hole 0.32 eV from the valence-band top, at a charge of +1. Methods can differ by half an eV or more on such a carrier, even on one structure.", "The remaining notes are on the crystal's structure and ground state.", "Without spin–orbit coupling, a wide gap in r²SCAN of an oxide of Bi is typically within about 10% of the measured edge of absorption."], "on_the_method": {"known_error": "This sort of defect wasn't checked systematically, but donors' levels deeper than 0.1 eV were 0.4 eV from measured ones on average, and anion vacancies' 0.2 eV."}}, "run_times": {"this_property": ["Our DFT code, r²SCAN DFPT permittivity and Born charges with their ground state (12 atoms, 4×4×4 k-mesh, further k-points of its own for the field's response): 25 s on 4 vCPUs (AMD EPYC).", "Our DFT code, RPA@r²SCAN dielectric matrix at one q-point with its ground state (12 atoms, 4 k-points, 627 empty bands, 150 eV screening cutoff): 8 s on 16 vCPUs (AMD EPYC).", "Our DFT code, DD-RSH-CAM single point (12 atoms, 32 k-points): 19 s on 16 vCPUs (Intel Xeon).", "Our DFT code, DD-RSH-CAM's screened stand-in single point with band energies (12 atoms, 32 k-points, bands at 2 k-points): 32 s on 16 vCPUs (Intel Xeon).", "Our DFT code, r²SCAN single point (12 atoms, 4×4×4 k-mesh): 8 s on 4 vCPUs (AMD EPYC).", "Our DFT code, HSE06 single point with band energies (12 atoms, 32 k-points, bands at 2 k-points): 12 s on 16 vCPUs (AMD EPYC).", "Our DFT code, r²SCAN single point with band energies (12 atoms, 5×5×5 k-mesh, bands at 4 k-points): 9 s on 4 vCPUs (Intel Xeon).", "Our DFT code, r²SCAN DFPT Γ-point phonons, permittivity and Born charges with their ground state (12 atoms, 4×4×4 k-mesh, further k-points of its own for the field's response): 21 s on 16 vCPUs (AMD EPYC).", "pydefect, finite-size charge corrections, 21 runs: 2 to 3 s each on 4 vCPUs (AMD EPYC), summing to 47 s.", "Its runs, timed or not, include those on the perfect crystal, and the semilocal search for the defect's structures."]}}